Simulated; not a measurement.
{"formula": "Eu5Pd2", "space_group": "C2/c", "property": "magnetic moments under pressure", "method": {"name": "r²SCAN, from cells of slightly less and more volume with the shape and atoms relaxed, at 0 K", "program": "dft", "known_error": "In our tests of r²SCAN on three strongly magnetic metals, the net moment's fall with pressure was within 12% of the measured one in two of them, but three times too small in YFe₂, and in 29 crystals whose d ln m/d ln V was 1 or more, another meta-GGA found no magnetic order in half, and typically differed by a factor of two in the rest."}, "notes": ["The remaining notes are on the crystal's structure and ground state.", "r²SCAN puts Eu's filled 4f levels too high, which narrows the gap of a compound of divalent Eu or closes it, and its volume can be 5% too small.", "r²SCAN can choose the wrong magnetic order in a metal."], "values": {"log_moment_slope_with_log_volume": -0.02, "hydrostatic_bulk_modulus_GPa": 29.0}, "structure": {"cell": {"a": 16.923, "b": 6.78, "c": 7.799, "beta": 97.28}, "sites": [["Eu", "4e", 0, 0.0809, 0.25], ["Eu", "8f", 0.0919, 0.3907, 0.9206], ["Eu", "8f", 0.2184, 0.0775, 0.3179], ["Pd", "8f", 0.1086, 0.2021, 0.5793]], "relaxed_in": "r²SCAN", "starting_structure": "a calculated one from the Materials Project"}, "ground_state": {"method": "r²SCAN", "program": "dft", "energy_above_hull_meV_per_atom": 0, "magnetic_order": "ferromagnetic"}, "notes_on_the_results": {"notes": ["With 2% less and more volume (steps of 0.02 in ln V), and the shape and atoms relaxed, in the same magnetic order, the pressure changes by +0.60 and −0.56 GPa, which is a bulk modulus of 29.0 GPa. Each 1% of volume changes a by 0.36%, b by 0.44% and c by 0.20%, and the angles too.", "The integral of the spin density's size, which is 5.29 μB per atom, changes by +0.05% when squeezed and by −0.04% when stretched, so d ln m/d ln V is −0.02. The net moment changes by +0.024 and −0.022 μB per formula unit."]}, "run_times": {"this_property": ["r²SCAN relaxation in a fixed cell, 9 runs (14 atoms, 216 k-points, spin-polarised): from 1.7 min to 3.0 min (both of those: 3 steps) on 16 vCPUs (AMD EPYC), summing to 20 min."]}}